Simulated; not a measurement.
{"formula": "Fe2PdI8", "space_group": "C2/m", "property": "band gap", "method": {"name": "HSE06, without phonons or spin–orbit coupling, but for the values that name the coupling", "program": "dft", "known_error": "In our tests on 44 magnetic insulators of 3d metals, HSE06 missed the measured gap, mostly an edge of absorption, by 0.7 eV on average, and was usually too wide."}, "notes": ["Whether the gap is direct is judged in the zone of the magnetic cell, which is twice as large as the crystal's primitive cell and folds its bands.", "That is with the moments along c, and is only an estimate, since a magnet's band edges may be other states in the two methods.", "The remaining notes are on the crystal's structure and ground state.", "r²SCAN+U+rVV10 can choose the wrong magnetic order, or give one to a crystal that really has none."], "caution": "The crystal's structure or ground state is in some doubt; see the notes after the results.", "structure": {"cell": {"a": 13.579, "b": 8.347, "c": 7.487, "beta": 94.78}, "sites": [["Fe", "4i", 0.203, 0, 0.3388], ["Pd", "2a", 0, 0, 0], ["I", "4i", 0.1559, 0, 0.657], ["I", "4i", 0.3854, 0, 0.3195], ["I", "8j", 0.1155, 0.2291, 0.1472]], "relaxed_in": "r²SCAN+U+rVV10 (U = 2.5 eV on Fe)", "starting_structure": "a calculated one, made by putting other elements into a structure from the Materials Project or the Crystallography Open Database and relaxing it with the learned potential PET-OMat"}, "values": {"band_gap_eV": 1.84, "gap_type": "direct", "least_direct_gap_eV": 1.84, "band_gap_with_spin_orbit_eV": 1.75, "sizes_of_the_largest_moments_within_atomic_spheres_μB": {"Fe": 3.84, "I": 0.15}}, "ground_state": {"method": "r²SCAN+U+rVV10", "program": "dft", "energy_above_hull_meV_per_atom": 95, "band_gap_eV": 1.11, "band_gap_with_spin_orbit_eV": 1.02, "magnetic_order": "antiferromagnetic"}, "notes_on_the_results": {"notes": ["The gap with spin–orbit coupling is HSE06's, less the 0.09 eV that the coupling takes from the gap in r²SCAN+U+rVV10 on this structure.", "The remaining notes are on the crystal's structure and ground state.", "The crystal's relaxation moved far from the starting structure."]}, "run_times": {"this_property": ["HSE06 single point with band energies (22 atoms, 12 k-points, bands at 2 k-points, spin-polarised): 19 min on 32 vCPUs (AMD EPYC)."]}}